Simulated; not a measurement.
{"formula": "KBa2P5O15", "space_group": "Pc", "property": "large polarons", "method": {"name": "r²SCAN, by Fröhlich's model and Feynman's solution of it, from the band masses, the Born charges and the vibrations at Γ", "program": "dft", "known_error": "In our tests on six simple semiconductors and halides, the electrons' coupling lay within 20% of the value that follows from measurements in five (listed by Devreese, arXiv:cond-mat/0004497) and was half of it in CuCl (whose measured phonon we took from memory), and holes, edges of d or f bands and compounds of Pb, Bi or Po weren't tested."}, "notes": ["Masses are in electron masses, at the polar phonons' energy from each band edge, and α is the Fröhlich coupling. The model leaves out short-range forces, which can trap a carrier whatever its α.", "Here k is in the reciprocal vectors of the cell that is given.", "The remaining notes are on the crystal's structure and ground state.", "The gap in r²SCAN is typically 20 to 30% too narrow, by our tests."], "structure": {"cell": {"a": 8.651, "b": 7.33, "c": 13.798, "beta": 128.36}, "sites": [["K", "2a", 0, 0.1435, 0.0025], ["Ba", "2a", 0.1784, 0.336, 0.3782], ["Ba", "2a", 0.5906, 0.3711, 0.2899], ["P", "2a", 0.091, 0.3999, 0.6072], ["P", "2a", 0.3821, 0.1611, 0.9825], ["P", "2a", 0.4149, 0.8465, 0.2823], ["P", "2a", 0.7582, 0.3464, 0.6189], ["P", "2a", 0.8024, 0.0477, 0.1854], ["O", "2a", 0.1966, 0.4483, 0.1984], ["O", "2a", 0.2381, 0.2337, 0.6443], ["O", "2a", 0.2753, 0.0048, 0.4737], ["O", "2a", 0.3237, 0.2132, 0.8508], ["O", "2a", 0.3558, 0.3296, 0.0324], ["O", "2a", 0.4159, 0.0475, 0.2714], ["O", "2a", 0.5743, 0.3544, 0.4882], ["O", "2a", 0.5945, 0.2641, 0.8328], ["O", "2a", 0.6101, 0.1166, 0.0546], ["O", "2a", 0.7609, 0.166, 0.6845], ["O", "2a", 0.8145, 0.1231, 0.2905], ["O", "2a", 0.8112, 0.5, 0.7049], ["O", "2a", 0.9367, 0.3012, 0.6159], ["O", "2a", 0.9699, 0.0834, 0.1843], ["O", "2a", 0.9908, 0.4439, 0.4748]], "relaxed_in": "r²SCAN", "starting_structure": "a measured one from the Crystallography Open Database"}, "values": {"electron_frohlich_coupling": 3.68, "electron_polaron_binding_meV": 169, "electron_polaron_mass_m_e": 1.2, "hole_frohlich_coupling": 18.2, "hole_polaron_binding_meV": null, "hole_polaron_mass_m_e": null, "mean_longitudinal_polar_phonon_meV": 43}, "ground_state": {"method": "r²SCAN", "program": "dft", "energy_above_hull_meV_per_atom": 6, "magnetic_order": "none"}, "notes_on_the_results": {"notes": ["ε∞ is 2.50 and ε₀ is 7.05, and 1/ε∞ − 1/ε₀, as a mean over directions, is 0.257. The longitudinal polar modes that screen most lie between 15 and 158 meV. One mean stands for them only roughly.", "Electrons, at Γ: the conductivity mass is 0.53, and α uses ⟨√m⟩² = 0.53. Summed over the polar modes, α is 3.68, and with a mean phonon of 43 meV the length √(ħ/2mω) is 12.9 Å. The polaron is bound by 169 meV, and its mass is 1.2.", "Holes, at the zone-boundary point k = (0.5, 0.5, 0): the conductivity mass is 11, and α uses ⟨√m⟩² = 13. Summed over the polar modes, α is 18.22, and with a mean phonon of 44 meV the length √(ħ/2mω) is 2.6 Å. The polaron is bound by 1660 meV, and its mass is 30000. By direction and band, the masses run from about 7.6 to 34 or more, so one mass stands for them only roughly. The polaron's binding and mass count as no value, since so strongly coupled a carrier may well trap itself and hop, which a large polaron's model doesn't describe."]}, "run_times": {"this_property": ["r²SCAN DFPT Γ-point phonons, permittivity and Born charges with their ground state (46 atoms, 18 k-points, further k-points of its own for the field's response): 4.6 min on 16 vCPUs (AMD EPYC).", "r²SCAN single point with band energies, 2 runs (46 atoms, 18 k-points, bands at 105 k-points): 2.5 to 3.1 min each on 16 vCPUs (Intel Xeon).", "Together these used 2.7 vCPU-hours."]}}